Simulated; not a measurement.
{"formula": "SiC", "space_group": "P3m1", "property": "electric field gradients and quadrupole couplings", "method": {"name": "r²SCAN", "program": "our DFT code", "known_error": "In our tests on 74 crystals, 83 quadrupole couplings of various elements lay typically 10% from the measured ones, and within 25% four times in five, though small ones can be far off."}, "notes": ["The gradients are for atoms at rest. Vzz is the tensor's principal value of largest size. A site's number counts its element's sites in the structure's order.", "The remaining notes are on the crystal's structure and ground state.", "The gap in r²SCAN is typically 20 to 30% too narrow, by our tests."], "caution": "The crystal's structure or ground state is in some doubt; see the notes after the results.", "values": {"sites": {"Si1": {"Vzz_1e21_V_per_m2": 0.34, "asymmetry": 0.0}, "Si2": {"Vzz_1e21_V_per_m2": 0.34, "asymmetry": 0.0}, "Si3": {"Vzz_1e21_V_per_m2": 0.34, "asymmetry": 0.0}, "Si4": {"Vzz_1e21_V_per_m2": 0.3, "asymmetry": 0.0}, "Si5": {"Vzz_1e21_V_per_m2": -0.03, "asymmetry": 0.0}, "Si6": {"Vzz_1e21_V_per_m2": -0.021, "asymmetry": 0.0}, "Si7": {"Vzz_1e21_V_per_m2": 0.23, "asymmetry": 0.0}, "Si8": {"Vzz_1e21_V_per_m2": -0.027, "asymmetry": 0.0}, "Si9": {"Vzz_1e21_V_per_m2": -0.031, "asymmetry": 0.0}, "Si10": {"Vzz_1e21_V_per_m2": -0.022, "asymmetry": 0.0}, "Si11": {"Vzz_1e21_V_per_m2": 0.23, "asymmetry": 0.0}, "Si12": {"Vzz_1e21_V_per_m2": 0.34, "asymmetry": 0.0}, "Si13": {"Vzz_1e21_V_per_m2": 0.3, "asymmetry": 0.0}, "Si14": {"Vzz_1e21_V_per_m2": -0.028, "asymmetry": 0.0}, "Si15": {"Vzz_1e21_V_per_m2": 0.23, "asymmetry": 0.0}, "Si16": {"Vzz_1e21_V_per_m2": 0.34, "asymmetry": 0.0}, "Si17": {"Vzz_1e21_V_per_m2": 0.3, "asymmetry": 0.0}, "Si18": {"Vzz_1e21_V_per_m2": -0.029, "asymmetry": 0.0}, "Si19": {"Vzz_1e21_V_per_m2": -0.021, "asymmetry": 0.0}, "C1": {"Vzz_1e21_V_per_m2": 0.046, "asymmetry": 0.0, "Vzz_axis": "along c (towards a neighbouring Si)"}, "C2": {"Vzz_1e21_V_per_m2": 0.044, "asymmetry": 0.0, "Vzz_axis": "along c (towards a neighbouring Si)"}, "C3": {"Vzz_1e21_V_per_m2": 0.046, "asymmetry": 0.0, "Vzz_axis": "along c (towards a neighbouring Si)"}, "C4": {"Vzz_1e21_V_per_m2": 0.011, "asymmetry": 0.0, "Vzz_axis": "along c (towards a neighbouring Si)"}, "C5": {"Vzz_1e21_V_per_m2": 0.2, "asymmetry": 0.0, "Vzz_axis": "along c (towards a neighbouring Si)"}, "C6": {"Vzz_1e21_V_per_m2": 0.2, "asymmetry": 0.0, "Vzz_axis": "along c (towards a neighbouring Si)"}, "C7": {"Vzz_1e21_V_per_m2": 0.042, "asymmetry": 0.0, "Vzz_axis": "along c (towards a neighbouring Si)"}, "C8": {"Vzz_1e21_V_per_m2": 0.2, "asymmetry": 0.0, "Vzz_axis": "along c (towards a neighbouring Si)"}, "C9": {"Vzz_1e21_V_per_m2": 0.2, "asymmetry": 0.0, "Vzz_axis": "along c (towards a neighbouring Si)"}, "C10": {"Vzz_1e21_V_per_m2": 0.2, "asymmetry": 0.0, "Vzz_axis": "along c (towards a neighbouring Si)"}, "C11": {"Vzz_1e21_V_per_m2": 0.041, "asymmetry": 0.0, "Vzz_axis": "along c (towards a neighbouring Si)"}, "C12": {"Vzz_1e21_V_per_m2": 0.048, "asymmetry": 0.0, "Vzz_axis": "along c (towards a neighbouring Si)"}, "C13": {"Vzz_1e21_V_per_m2": 0.013, "asymmetry": 0.0, "Vzz_axis": "along c (towards a neighbouring Si)"}, "C14": {"Vzz_1e21_V_per_m2": 0.2, "asymmetry": 0.0, "Vzz_axis": "along c (towards a neighbouring Si)"}, "C15": {"Vzz_1e21_V_per_m2": 0.04, "asymmetry": 0.0, "Vzz_axis": "along c (towards a neighbouring Si)"}, "C16": {"Vzz_1e21_V_per_m2": 0.047, "asymmetry": 0.0, "Vzz_axis": "along c (towards a neighbouring Si)"}, "C17": {"Vzz_1e21_V_per_m2": 0.012, "asymmetry": 0.0, "Vzz_axis": "along c (towards a neighbouring Si)"}, "C18": {"Vzz_1e21_V_per_m2": 0.2, "asymmetry": 0.0, "Vzz_axis": "along c (towards a neighbouring Si)"}, "C19": {"Vzz_1e21_V_per_m2": 0.2, "asymmetry": 0.0, "Vzz_axis": "along c (towards a neighbouring Si)"}}}, "structure": {"cell": {"a": 3.078, "c": 47.85}, "sites": [["Si", "1a", 0, 0, 0], ["Si", "1a", 0, 0, 0.1053], ["Si", "1a", 0, 0, 0.2106], ["Si", "1a", 0, 0, 0.3159], ["Si", "1a", 0, 0, 0.5264], ["Si", "1a", 0, 0, 0.6842], ["Si", "1a", 0, 0, 0.8947], ["Si", "1b", "1/3", "2/3", 0.0527], ["Si", "1b", "1/3", "2/3", 0.2632], ["Si", "1b", "1/3", "2/3", 0.4211], ["Si", "1b", "1/3", "2/3", 0.6316], ["Si", "1b", "1/3", "2/3", 0.7368], ["Si", "1b", "1/3", "2/3", 0.8421], ["Si", "1c", "2/3", "1/3", 0.1579], ["Si", "1c", "2/3", "1/3", 0.3684], ["Si", "1c", "2/3", "1/3", 0.4737], ["Si", "1c", "2/3", "1/3", 0.579], ["Si", "1c", "2/3", "1/3", 0.7895], ["Si", "1c", "2/3", "1/3", 0.9474], ["C", "1a", 0, 0, 0.0395], ["C", "1a", 0, 0, 0.1447], ["C", "1a", 0, 0, 0.25], ["C", "1a", 0, 0, 0.3553], ["C", "1a", 0, 0, 0.5659], ["C", "1a", 0, 0, 0.7238], ["C", "1a", 0, 0, 0.9342], ["C", "1b", "1/3", "2/3", 0.0922], ["C", "1b", "1/3", "2/3", 0.3028], ["C", "1b", "1/3", "2/3", 0.4607], ["C", "1b", "1/3", "2/3", 0.671], ["C", "1b", "1/3", "2/3", 0.7763], ["C", "1b", "1/3", "2/3", 0.8816], ["C", "1c", "2/3", "1/3", 0.1975], ["C", "1c", "2/3", "1/3", 0.4079], ["C", "1c", "2/3", "1/3", 0.5132], ["C", "1c", "2/3", "1/3", 0.6185], ["C", "1c", "2/3", "1/3", 0.8291], ["C", "1c", "2/3", "1/3", 0.987]], "relaxed_in": "r²SCAN", "starting_structure": "a measured one from the Crystallography Open Database"}, "ground_state": {"method": "r²SCAN", "program": "our DFT code", "energy_above_hull_meV_per_atom": 0, "magnetic_order": "none"}, "notes_on_the_results": {"notes": ["By Löwdin's projections, C14's p orbital along the axis of Vzz holds 1.27 electrons, and the two across it 1.29 each on average; C19's p orbital along the axis of Vzz holds 1.27 electrons, and the two across it 1.29 each on average; C8's p orbital along the axis of Vzz holds 1.27 electrons, and the two across it 1.29 each on average. These counts move charge from anions to cations, so they compare only between sites with like neighbours, and to about 0.03 electron. In our tests an imbalance of under 0.2 electron followed the gradient poorly.", "The remaining notes are on the crystal's structure and ground state.", "Another structure of this formula is level with the crystal within the error of its estimate. The estimate rests on a stored DFT result in VASP's r²SCAN, shifted by a fit to the scale of our DFT code's r²SCAN. Only the shift depends on a structure that a learned potential relaxed."]}, "run_times": {"this_property": ["Our DFT code, r²SCAN single point with electric field gradients (38 atoms, 144 k-points): 7 s on 16 vCPUs (AMD EPYC).", "Our DFT code, r²SCAN single point (38 atoms, 144 k-points): 14 s on 16 vCPUs (AMD EPYC).", "Together these used 5.6 vCPU-minutes."]}}